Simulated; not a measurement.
{"formula": "ZnCoCm2O6", "space_group": "R-3", "property": "refractive index and optical absorption", "method": {"name": "r²SCAN+U by independent particles, moved to HSE06's gap, without excitons, local fields, phonons or spin–orbit coupling", "program": "dft", "known_error": "We have no test on magnets, and in our tests on 54 other crystals with direct gaps over 1.2 eV, it missed the refractive index measured below the gap by 3% on average."}, "notes": ["In a magnet one shift for all transitions is crude, and those within an ion's own shell, which colour many such crystals, are missing. If p, d or f levels of Cm form a band edge, spin–orbit coupling mixes them, which can brighten a weak or forbidden transition, though not one that parity forbids. r²SCAN+U misplaces the f levels of Cm, so the transitions from or to them are unreliable.", "Spin–orbit coupling, which is left out, narrows the band gap by an estimated 0.53 eV, and may move the onsets by as much. A solar cell's efficiency could be far from this one.", "The onsets share the error of HSE06's gap. We have no test on such magnets, and in our tests on four magnetic dioxides of actinides HSE06 missed the measured gap by 0.3 eV on average.", "The remaining notes are on the crystal's structure and ground state.", "Nearly all the compounds of Cm from which the hull is built are copies of like elements' compounds, so a missing competing phase is likelier than usual.", "In our tests on oxides, the gap in r²SCAN with a U missed measured ones by 0.5 eV on average, and was about as often too wide as too narrow.", "With spin–orbit coupling a gap in r²SCAN+U is usually too narrow, so it needn't be nearer the real one than the gap without.", "r²SCAN+U can choose the wrong magnetic order, or give one to a crystal that really has none."], "caution": "The crystal's structure or ground state is in some doubt; see the notes after the results.", "values": {"refractive_index_at_long_wavelengths": 2.58, "electronic_permittivity": 6.67, "refractive_index_at_589_nm": 2.84, "refractive_index_at_589_nm_by_polarisation": {"across c": 2.86, "along c": 2.79}, "birefringence_at_long_wavelengths": 0.059, "birefringence_at_589_nm": 0.071, "abbe_number": null, "onset_of_direct_absorption_at_1_per_μm_eV": 2.76, "onset_above_band_gap_eV": 0.1, "onset_of_direct_absorption_at_10_per_μm_eV": 2.9, "direct_absorption_at_589_nm_per_μm": 0, "efficiency_of_an_ideal_solar_cell_0.5_μm_thick_by_direct_absorption_percent": 7.6}, "structure": {"cell": {"a": 5.507, "c": 12.837}, "sites": [["Zn", "3a", 0, 0, 0], ["Co", "3b", 0, 0, 0.5], ["Cm", "6c", 0, 0, 0.2536], ["O", "18f", 0.0193, 0.4315, 0.2491]], "relaxed_in": "r²SCAN+U (U = 2.3 eV on Co)", "starting_structure": "a guess, made by putting other elements into another crystal's structure, with its cell estimated from like compounds, by learned potentials and a fit to DFT's volumes"}, "ground_state": {"method": "r²SCAN+U", "program": "dft", "energy_above_hull_meV_per_atom": 78, "magnetic_order": "antiferromagnetic"}, "notes_on_the_results": {"notes": ["Every transition is moved up by 1.17 eV, which makes the least direct gap 2.67 eV, as in HSE06. That is also its band gap.", "The transition across r²SCAN+U's least direct gap is forbidden or nearly so: its Kane energy 2|p|²/m is under 0.01 eV. No transition at that point up to 3.0 eV higher has a mean Kane energy of 1 eV.", "Up to 10 eV, the mean ε₂, smoothed by 0.1 eV, has peaks of 9.1 at 3.5 eV, 4.4 at 6.0 eV and 5.9 at 8.9 eV.", "The mean index rises by 0.3185 from 656 to 486 nm, for an Abbe number of 5.8, which doesn't count, since the crystal absorbs at or near those wavelengths.", "Sunlight (AM1.5G) offers 4.3 mA/cm² above the band gap of 2.67 eV, of which a film 500 nm thick on a mirror, with no reflection at its front, absorbs 3.5. With only the radiative loss of a perfect absorber with that gap, a film's efficiency would be 7.6%.", "The remaining notes are on the crystal's structure and ground state.", "One compound that might be among its lowest competing phases, Co₃Cm₄O₁₀ (structure by analogy, space group P2_1/c, with 68 atoms in its primitive cell), went uncalculated, so the energy above the hull may be too low."]}, "run_times": {"this_property": ["HSE06 single point with band energies, with its SCF unconverged, 2 runs (20 atoms, 32 k-points, bands at 1 k-point, spin-polarised): 86 s to 3.4 min each on 16 vCPUs (Intel Xeon).", "PBEsol+U single point, 9 runs (20 atoms, 16 k-points, spin-polarised): 18 s to 4.4 min each on 4 vCPUs (Intel Xeon), summing to 22 min.", "PBEsol+U search for the lowest filling of the orbitals (20 atoms, 16 k-points, spin-polarised, light settings): 2.2 min on 4 vCPUs (Intel Xeon).", "HSE06 single point with band energies (20 atoms, 32 k-points, bands at 1 k-point, spin-polarised): 3.3 min on 16 vCPUs (Intel Xeon).", "r²SCAN+U single point with independent-particle optics, 2 runs (20 atoms, 200 k-points, spin-polarised): 80 s (1 k-point for the optics, 83 empty bands) and 10 min (111 empty bands, k·p interpolation between the k-points) on 16 vCPUs (Intel Xeon).", "Together these used 6.9 vCPU-hours."]}}